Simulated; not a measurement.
{"formula": "C10H16N2O8Pd", "space_group": "P1", "property": "electric field gradients and quadrupole couplings", "method": {"name": "r²SCAN+rVV10", "program": "dft", "known_error": "In our tests on 74 crystals, 83 quadrupole couplings of various elements lay typically 10% from the measured ones, and within 25% four times in five, though small ones can be far off."}, "notes": ["The gradients are for atoms at rest. Vzz is the tensor's principal value of largest size. A coupling is the size of eQVzz/h, for the isotope's tabulated quadrupole moment Q (Stone, IAEA, INDC(NDS)-0833, 2021). A site's number counts its element's sites in the structure's order.", "Our tests had no ²H, and no ¹⁴N in a molecule. Where water or a CH₃, NH₃ or NH₄ group turns, a measured coupling is an average, and can be far smaller.", "The remaining notes are on the crystal's structure and ground state.", "In a crystal of molecules, the gap in r²SCAN+rVV10 was typically 35 to 45% narrower than by G₀W₀ in our tests."], "caution": "Some of these results are doubtful; see the notes after them.", "values": {"sites": {"N1": {"Vzz_1e21_V_per_m2": -4.13, "asymmetry": 0.85, "Vzz_axis": "at 69° to the line to its nearest atom, an H", "isotope": "14N", "quadrupole_coupling_size_MHz": 2.04, "highest_NQR_line_MHz": 1.97}, "N2": {"Vzz_1e21_V_per_m2": -3.86, "asymmetry": 0.87, "Vzz_axis": "at 66° to the line to its nearest atom, an H", "isotope": "14N", "quadrupole_coupling_size_MHz": 1.91, "highest_NQR_line_MHz": 1.85}, "H1": {"Vzz_1e21_V_per_m2": 2.82, "asymmetry": 0.11, "isotope": "2H", "quadrupole_coupling_size_MHz": 0.195, "highest_NQR_line_MHz": 0.151}, "H2": {"Vzz_1e21_V_per_m2": 2.59, "asymmetry": 0.05, "isotope": "2H", "quadrupole_coupling_size_MHz": 0.179, "highest_NQR_line_MHz": 0.137}, "H3": {"Vzz_1e21_V_per_m2": 2.75, "asymmetry": 0.09, "isotope": "2H", "quadrupole_coupling_size_MHz": 0.19, "highest_NQR_line_MHz": 0.147}, "H4": {"Vzz_1e21_V_per_m2": 2.64, "asymmetry": 0.06, "isotope": "2H", "quadrupole_coupling_size_MHz": 0.182, "highest_NQR_line_MHz": 0.139}, "H5": {"Vzz_1e21_V_per_m2": 3.15, "asymmetry": 0.1, "isotope": "2H", "quadrupole_coupling_size_MHz": 0.218, "highest_NQR_line_MHz": 0.169}, "H6": {"Vzz_1e21_V_per_m2": 2.23, "asymmetry": 0.16, "isotope": "2H", "quadrupole_coupling_size_MHz": 0.154, "highest_NQR_line_MHz": 0.122}, "H7": {"Vzz_1e21_V_per_m2": 2.61, "asymmetry": 0.06, "isotope": "2H", "quadrupole_coupling_size_MHz": 0.18, "highest_NQR_line_MHz": 0.138}, "H8": {"Vzz_1e21_V_per_m2": 2.24, "asymmetry": 0.16, "isotope": "2H", "quadrupole_coupling_size_MHz": 0.155, "highest_NQR_line_MHz": 0.122}, "H9": {"Vzz_1e21_V_per_m2": 2.77, "asymmetry": 0.04, "isotope": "2H", "quadrupole_coupling_size_MHz": 0.191, "highest_NQR_line_MHz": 0.145}, "H10": {"Vzz_1e21_V_per_m2": 2.62, "asymmetry": 0.04, "isotope": "2H", "quadrupole_coupling_size_MHz": 0.181, "highest_NQR_line_MHz": 0.137}, "H11": {"Vzz_1e21_V_per_m2": 3.12, "asymmetry": 0.1, "isotope": "2H", "quadrupole_coupling_size_MHz": 0.216, "highest_NQR_line_MHz": 0.167}, "H12": {"Vzz_1e21_V_per_m2": 2.58, "asymmetry": 0.04, "isotope": "2H", "quadrupole_coupling_size_MHz": 0.179, "highest_NQR_line_MHz": 0.136}, "H13": {"Vzz_1e21_V_per_m2": 2.72, "asymmetry": 0.05, "isotope": "2H", "quadrupole_coupling_size_MHz": 0.188, "highest_NQR_line_MHz": 0.143}, "H14": {"Vzz_1e21_V_per_m2": 2.69, "asymmetry": 0.07, "isotope": "2H", "quadrupole_coupling_size_MHz": 0.186, "highest_NQR_line_MHz": 0.143}, "H15": {"Vzz_1e21_V_per_m2": 2.74, "asymmetry": 0.05, "isotope": "2H", "quadrupole_coupling_size_MHz": 0.189, "highest_NQR_line_MHz": 0.144}, "H16": {"Vzz_1e21_V_per_m2": 2.73, "asymmetry": 0.05, "isotope": "2H", "quadrupole_coupling_size_MHz": 0.189, "highest_NQR_line_MHz": 0.144}, "Pd": {"Vzz_1e21_V_per_m2": null}, "C1": {"Vzz_1e21_V_per_m2": -1.28, "asymmetry": 0.92}, "C2": {"Vzz_1e21_V_per_m2": 1.03, "asymmetry": 0.55}, "C3": {"Vzz_1e21_V_per_m2": 4.25, "asymmetry": 0.85}, "C4": {"Vzz_1e21_V_per_m2": 2.79, "asymmetry": 0.34}, "C5": {"Vzz_1e21_V_per_m2": 3.75, "asymmetry": 0.61}, "C6": {"Vzz_1e21_V_per_m2": 4.22, "asymmetry": 0.82}, "C7": {"Vzz_1e21_V_per_m2": 3.63, "asymmetry": 0.56}, "C8": {"Vzz_1e21_V_per_m2": 0.98, "asymmetry": 0.69}, "C9": {"Vzz_1e21_V_per_m2": -0.91, "asymmetry": 0.84}, "C10": {"Vzz_1e21_V_per_m2": 2.68, "asymmetry": 0.27}, "O1": {"Vzz_1e21_V_per_m2": 12.2, "asymmetry": 0.2, "isotope": "17O", "quadrupole_coupling_size_MHz": 7.56, "highest_NQR_line_MHz": 2.25}, "O2": {"Vzz_1e21_V_per_m2": -13.1, "asymmetry": 0.34, "isotope": "17O", "quadrupole_coupling_size_MHz": 8.14, "highest_NQR_line_MHz": 2.39}, "O3": {"Vzz_1e21_V_per_m2": 10.9, "asymmetry": 0.38, "isotope": "17O", "quadrupole_coupling_size_MHz": 6.74, "highest_NQR_line_MHz": 1.97}, "O4": {"Vzz_1e21_V_per_m2": -13.3, "asymmetry": 0.32, "isotope": "17O", "quadrupole_coupling_size_MHz": 8.26, "highest_NQR_line_MHz": 2.43}, "O5": {"Vzz_1e21_V_per_m2": -13.2, "asymmetry": 0.28, "isotope": "17O", "quadrupole_coupling_size_MHz": 8.18, "highest_NQR_line_MHz": 2.42}, "O6": {"Vzz_1e21_V_per_m2": -13.1, "asymmetry": 0.3, "isotope": "17O", "quadrupole_coupling_size_MHz": 8.13, "highest_NQR_line_MHz": 2.4}, "O7": {"Vzz_1e21_V_per_m2": 12.3, "asymmetry": 0.19, "isotope": "17O", "quadrupole_coupling_size_MHz": 7.59, "highest_NQR_line_MHz": 2.26}, "O8": {"Vzz_1e21_V_per_m2": 10.6, "asymmetry": 0.42, "isotope": "17O", "quadrupole_coupling_size_MHz": 6.57, "highest_NQR_line_MHz": 1.91}}}, "structure": {"cell": {"a": 4.812, "b": 5.112, "c": 13.15, "alpha": 92.73, "beta": 100.62, "gamma": 104.94}, "sites": [["N", "1a", 0.0037, 0.0105, 0.0021], ["N", "1a", 0.1488, 0.4151, 0.8167], ["H", "1a", -0.0354, 0.2576, 0.7871], ["H", "1a", 0.0959, 0.8152, 0.1345], ["H", "1a", 0.1813, 0.1771, 0.0286], ["H", "1a", 0.2655, 0.8567, 0.5621], ["H", "1a", 0.2997, 0.3356, 0.8607], ["H", "1a", 0.3075, 0.4067, 0.3458], ["H", "1a", 0.4212, 0.4268, 0.7059], ["H", "1a", 0.5506, 0.1717, 0.4612], ["H", "1a", 0.5843, 0.0716, 0.12], ["H", "1a", 0.6195, 0.7242, 0.2502], ["H", "1a", 0.8379, 0.0829, 0.9636], ["H", "1a", 0.8821, 0.647, 0.6682], ["H", "1a", 0.9488, 0.2504, 0.1748], ["H", "1a", 0.8954, 0.3237, 0.6208], ["H", "1a", 0.9692, 0.9249, 0.3107], ["H", "1a", 0.9146, 0.6909, 0.4923], ["Pd", "1a", 0.0722, 0.7137, 0.9074], ["C", "1a", 0.0238, 0.5358, 0.6401], ["C", "1a", 0.1065, 0.656, 0.5426], ["C", "1a", 0.2393, 0.487, 0.4805], ["C", "1a", 0.278, 0.5414, 0.7305], ["C", "1a", 0.4579, 0.8318, 0.7684], ["C", "1a", 0.6173, 0.0923, 0.3263], ["C", "1a", 0.68, 0.603, 0.044], ["C", "1a", 0.76, 0.934, 0.264], ["C", "1a", 0.794, 0.0475, 0.1606], ["C", "1a", 0.9053, 0.8702, 0.0908], ["O", "1a", 0.2041, 0.5234, 0.3808], ["O", "1a", 0.3737, 0.3292, 0.5192], ["O", "1a", 0.4005, 0.9434, 0.8501], ["O", "1a", 0.458, 0.2285, 0.2858], ["O", "1a", 0.462, 0.5069, 0.0805], ["O", "1a", 0.6429, 0.9561, 0.7217], ["O", "1a", 0.6694, 0.07, 0.4268], ["O", "1a", 0.7362, 0.4856, 0.9635]], "relaxed_in": "r²SCAN+rVV10", "starting_structure": "a measured one from the Crystallography Open Database"}, "ground_state": {"method": "r²SCAN+rVV10", "program": "dft", "energy_above_hull_meV_per_atom": 139, "magnetic_order": "none"}, "notes_on_the_results": {"notes": ["In 10²¹ V/m², Vzz comes out as −12.2 (asymmetry 0.94) at Pd. That isn't given as a value, since it's what is left of large parts that cancel, on which our codes have disagreed.", "By Löwdin's projections, N1's p orbital along the axis of Vzz holds 1.56 electrons, and the two across it 1.30 each on average; N2's p orbital along the axis of Vzz holds 1.55 electrons, and the two across it 1.30 each on average. These counts move charge from anions to cations, so they compare only between sites with like neighbours, and to about 0.03 electron. In our tests such counts followed large changes of a gradient, but not always those of about 10%.", "Where the asymmetry is near 1, Vzz's sign and axis say little."]}, "run_times": {"this_property": ["r²SCAN+rVV10 single point with electric field gradients (37 atoms, 160 k-points): 35 s on 16 vCPUs (AMD EPYC).", "r²SCAN+rVV10 single point (37 atoms, 160 k-points): 43 s on 16 vCPUs (AMD EPYC).", "Together these used 21 vCPU-minutes."]}}